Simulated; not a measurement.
{"property": "migration barrier, by several methods", "host": "Y2O3", "host_structure": "bixbyite", "defect": "interstitial Ag", "charge": 1, "unpaired_electrons": 0, "definition": "The highest point of the lowest path that was found on which the guest can travel without end in at least one direction, counted from the defect's lowest form (a form is a relaxed local minimum), at a fixed charge and spin. As for diffusion in equilibrium, the path needn't pass through that form, though a guest that starts there has to get out of it first. The guest may take a host atom's site while that atom stays beside it (within 3.3 Å for the lowest form, unless the path has a lower one, and about 4.7 Å on the way, or 0.3 Å more in the larger cell). It leaves out the energy to form the defect, and any trapping at others. That path is r²SCAN's, for travel in all three dimensions. A rough first look in r²SCAN tried the charges +2, +1 and 0. This one was taken as the lowest of those over part of the gap. It needn't be the stable one at a given Fermi level.", "in_every_method": "The structures are r²SCAN's, in fixed supercells on the host's r²SCAN lattice, and the other methods' values are at those. A method shares the doubts of those that it builds on. There is no zero-point, thermal or spin–orbit term, and the two functionals have no added dispersion term. The values are for supercells with no spin polarisation, and a state with opposite moments on two parts of the defect can be lower. A charged cell has a uniform background, and no correction, which would nearly cancel in a barrier.", "check_against_measurements": "The only measured barriers of interstitials in oxides were of H, Li and He in TiO₂, SnO₂ and In₂O₃. The methods agreed far better with each other than with those. The search can miss a lower form or path, which no later method would mend, and a measured barrier can include trapping or be along a harder direction.", "methods": [{"method": "r²SCAN", "program": "dft", "how": "Plane-wave PAW DFT, on the host's r²SCAN lattice, with the supercell fixed and all atoms free. Forms were relaxed from many starts and joined by climbing-image elastic bands, in r²SCAN at 420 eV, in 80 sites with one mean-value k-point. The search then went on from its low forms and hops in 320 sites with the Γ point. In all it took 80 relaxations and 21 bands in r²SCAN. r²SCAN's barrier is from single points on the deciding structures, at 520 eV with one mean-value k-point. Those runs were made earlier, and aren't among the times below.", "known_error": "It missed 5 measured barriers in oxides by 0.42 eV on average (at worst 1.16 too low).", "barrier_eV": 0.47}, {"method": "HSE06", "program": "dft", "how": "r²SCAN's value, plus the change from r²SCAN to HSE06 in self-consistent single points, in 80 sites at 520 eV with one mean-value k-point.", "known_error": "It missed 5 measured barriers in oxides by 0.44 eV on average (at worst 1.17 too low).", "barrier_eV": 0.47}, {"method": "RPA+ on r²SCAN's orbitals", "program": "dft", "how": "r²SCAN's value, plus the change from r²SCAN to exact exchange with random-phase correlation and a local short-range correction, evaluated once on r²SCAN's orbitals. That is for the whole cell of 80 sites at 500 eV, without the cores' correlation, at the one k-point (½, ½, 0).", "known_error": "It missed 5 measured barriers in oxides by 0.47 eV on average (at worst 1.16 too low). Another k-point moved its change by up to 0.24 eV in a test with a small gap, and by 0.03 or less in four others.", "barrier_eV": 0.53, "each_run_with_its_scf": ["15.3 minutes on 32 vCPUs, with 19 GiB", "15.7 minutes on 32 vCPUs, with 19 GiB"]}, {"method": "RPA+ on HSE06's orbitals", "program": "dft", "how": "HSE06's value, plus the change from HSE06 to exact exchange with random-phase correlation and a local short-range correction, evaluated once on HSE06's orbitals. That is for the whole cell of 80 sites at 500 eV, without the cores' correlation, at the one k-point (½, ½, 0).", "known_error": "It missed 5 measured barriers in oxides by 0.47 eV on average (at worst 1.16 too low). Other k-points moved its change by up to 0.05 eV in five hops in Si and Ge.", "barrier_eV": 0.51, "each_run_with_its_scf": ["22.1 minutes on 32 vCPUs, with 23 GiB", "21.2 minutes on 32 vCPUs, with 22 GiB"]}, {"method": "CCSD(T) embedded in RPA+", "program": "dft", "how": "The value in RPA+ on HSE06's orbitals, plus the change when coupled cluster with singles, doubles and perturbative triples replaces it for 82 electrons on and around 1 Ag and 8 O, in the same cell and at the same k-point. It keeps about 8 to 11 virtual natural orbitals for each occupied one, with an MP2 correction for more. The rest of the crystal stays in RPA+.", "known_error": "It missed 5 measured barriers in oxides by 0.46 eV on average (at worst 1.13 too low). A larger region or more virtual orbitals moved it by up to 0.03 eV in five simple closed-shell hops.", "barrier_eV": 0.53, "each_run_with_its_scf_and_rpa": ["84.0 minutes on 60 vCPUs, with 54 GiB", "129.7 minutes on 60 vCPUs, with 54 GiB"]}], "warnings_in_those_runs": {"correlation_precision": "With these settings, the correlated method runs partly below double precision."}, "structures": {"about": "r²SCAN's places in the smaller cell, in Å, of the atoms near the change, at the minimum and then at the saddle, where like atoms are paired by nearness. The saddle needn't lie beside the minimum, so the arrows needn't show a single hop, and an atom's periodic image may be nearer to the guest than the place that is shown. A star marks CCSD(T)'s region.", "unit_cell_ang": [[10.609, 0.0, 0.0], [0.0, 10.609, 0.0], [0.0, 0.0, 10.609]], "supercell_ang": [[0.0, 10.609, 0.0], [10.609, 0.0, 0.0], [0.0, 0.0, -10.609]], "atoms": ["Ag* 0.00 0.00 0.00 → 0.90 -1.94 1.91", "O* 1.15 -3.70 1.26 → 1.05 -3.87 1.10", "O* 1.26 -1.15 3.70 → 1.31 -1.04 3.78", "O* -1.18 -1.61 1.28 → -1.18 -1.60 1.20", "O* 1.62 -1.28 -1.18 → 1.60 -1.30 -1.17", "O* 1.28 1.18 1.61 → 1.24 1.16 1.63", "O* -1.29 -1.17 -1.63 → -1.29 -1.17 -1.67", "O* -1.62 1.29 1.17 → -1.64 1.30 1.17", "O* 1.17 1.63 -1.29 → 1.16 1.58 -1.25", "Y 2.64 -2.64 2.64 → 3.10 -2.85 2.92", "Y -0.37 0.02 2.78 → -0.46 0.21 2.73", "Y -0.02 -2.78 -0.37 → -0.07 -2.72 -0.56", "Y 2.78 0.37 -0.02 → 2.63 0.30 0.03", "Y 0.36 -0.01 -2.79 → 0.35 0.01 -2.66", "Y -2.79 -0.36 0.01 → -2.66 -0.33 -0.03", "Y 0.01 2.79 0.36 → 0.00 2.66 0.33", "O 3.70 -1.26 1.15 → 3.69 -1.35 1.26", "O 1.61 -4.02 4.14 → 1.64 -4.02 4.13", "Y 0.00 -2.67 4.96 → 0.01 -2.62 4.96"]}, "run_times": ["r²SCAN single point, in the DFT code, 2 runs (81 atoms): 9 s each on 16 vCPUs (AMD EPYC).", "HSE06 single point, in the DFT code, 2 runs (81 atoms): 54 to 56 s each on 16 vCPUs (AMD EPYC).", "RPA+ single point on r²SCAN's orbitals, in the DFT code, 2 runs (81 atoms): 919 to 941 s each on 32 vCPUs (AMD EPYC).", "RPA+ single point on HSE06's orbitals, in the DFT code, 2 runs (81 atoms): 1,275 to 1,328 s each on 32 vCPUs (AMD EPYC).", "CCSD(T) within RPA+ single point on HSE06's orbitals, in the DFT code, 2 runs (81 atoms): 5,040 to 7,783 s each on 60 vCPUs (Intel Xeon)."]}